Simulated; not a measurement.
{"formula": "K3Ho3US8", "space_group": "R-3m", "property": "effective masses", "method": {"name": "r²SCAN+rVV10 without spin–orbit coupling or phonons, as the bare bands' conductivity masses, averaged over each edge's carriers at 300 K", "program": "Our DFT code and BoltzTraP2 26.3.1"}, "notes": ["A carrier's mass is the harmonic mean over directions.", "The distance to the next band is the least at one k-point, among the states within 0.1 eV of the edge.", "The masses are averaged over magnetic domains.", "Real 4f levels, which are left out, can lie within the gap, and then take the place of a band edge.", "The moments are held in their order, which a real crystal may have lost at 300 K. Another order, even of nearly the same energy, can halve or double a heavy mass.", "Values are capped at 50 mₑ. A heavier mass is only rough, and the interpolation's noise can make it far too light.", "In reality an actinide's 5f bands are much changed by spin–orbit coupling and by correlation, which are left out, so the figures for any edge that is made of them are only a rough guide.", "The remaining notes are on the crystal's structure and ground state.", "Ho is calculated as trivalent, with its 4f electrons held in the core, so their moment and levels are left out. Its PAW file is pslibrary's, regenerated with an added f projector that was set by agreement with VASP.", "A partly filled 5f shell has several states in r²SCAN, and a calculation can end in one that is up to 0.1 eV per atom above the lowest, with another gap and another ranking of the magnetic orders.", "The ground state's moments on uranium are the spins alone, without the orbital moments that spin–orbit coupling brings. The real moments on uranium, and their order, may be quite different, or they may vanish.", "r²SCAN puts the filled 5f levels of uranium too high and the empty ones too low, so the real gap may be much wider than r²SCAN's.", "r²SCAN+rVV10 can choose the wrong magnetic order, or give one to a crystal that really has none."], "caution": "Some of these results are doubtful; see the notes after them.", "values": {"electron_mass_mₑ": 11, "electron_masses_by_direction_mₑ": {"in the ab plane": 7.1, "along c": "over 50"}, "electron_density_of_states_mass_mₑ": 8.5, "effective_density_of_conduction_states_at_300_K_per_cm3": 6.2e+20, "distance_to_the_next_conduction_band_of_its_spin_eV": 0.12, "hole_mass_mₑ": 22, "hole_masses_by_direction_mₑ": {"in the ab plane": 15, "along c": "over 50"}, "hole_density_of_states_mass_mₑ": 11, "effective_density_of_valence_states_at_300_K_per_cm3": 8.7e+20, "distance_to_the_next_valence_band_of_its_spin_eV": 0.05}, "structure": {"cell": {"a": 7.978, "c": 22.009}, "sites": [["K", "9d", 0.5, 0, 0.5], ["Ho", "9e", 0.5, 0, 0], ["U", "3a", 0, 0, 0], ["S", "6c", 0, 0, 0.2662], ["S", "18h", 0.1661, 0.8339, 0.0664]], "relaxed_in": "r²SCAN+rVV10", "starting_structure": "a calculated one from the Alexandria database"}, "ground_state": {"method": "r²SCAN+rVV10", "program": "our DFT code", "energy_above_hull_meV_per_atom": 16, "magnetic_order_without_4f_moments": "antiferromagnetic"}, "notes_on_the_results": {"notes": ["Electrons: 7.06 mₑ in the ab plane and 2200 along c, with a harmonic mean of 10.6. Their density-of-states mass, with all bands and valleys, is 8.51 mₑ. At the edge's own wavevector, the next band of its spin lies 0.27 eV higher. Among the states within 0.1 eV of the edge, that vertical distance falls to about 0.12 eV.", "Holes: 15.4 mₑ in the ab plane and 260 along c, with a harmonic mean of 22.4. Their density-of-states mass, with all bands and valleys, is 10.7 mₑ. At the edge's own wavevector, the next band of its spin lies 0.05 eV lower. Among the states within 0.1 eV of the edge, that vertical distance is no smaller.", "HSE06 puts a band edge in another valley, so the masses may differ from these.", "The gap of these bands, 0.92 eV, is well under HSE06's, 2.78, so their edges may be other states than the real ones, or have other shapes.", "The magnetic cell is twice as large as the crystal's primitive cell. That folds the bands, so the next band can be the same one, brought from another wavevector.", "The remaining notes are on the crystal's structure and ground state.", "A distortion to a lower symmetry strains the crystal by up to 0.2%, which is averaged out in the structure that is given.", "A further run in VASP shows that spin–orbit coupling may open, close or invert a gap in the ground state."], "on_the_method": {"known_error": "We have no test on magnets or on bands as narrow as its electrons' and holes', whose masses depend strongly on the functional, and whose real carriers often hop as small polarons."}}, "run_times": {"this_property": ["Our DFT code, r²SCAN+rVV10 single point with band energies, 4 runs (30 atoms, 60 k-points, spin-polarised): from 81 s (bands at 42 k-points) to 6.8 min (bands at 320 k-points) on 16 vCPUs, summing to 20 min.", "BoltzTraP2, band interpolation and Boltzmann transport (30 atoms, 10 bands, 254 irreducible k-points): 4 s on 4 vCPUs (AMD EPYC).", "Together these used 5.3 vCPU-hours."]}}